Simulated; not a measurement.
{"formula": "Li8TaNb7O24", "space_group": "R3", "property": "core-level shift in X-ray photoemission", "of": {"line": "Li 1s", "reference": "lithium, in space group 229"}, "method": {"name": "r²SCAN without spin–orbit coupling, with a core electron taken out of one atom in a supercell of 80 atoms, and the valence electrons relaxed (ΔSCF). Our own script subtracts the reference crystal's result", "program": "VASP 6.6.1, with our DFT code and pydefect 0.10.1 for a charged supercell's images", "known_error": "In our tests on 16 lines of oxides with a gap, 11 shifts were 0.4 to 1.5 eV above the measured ones, by 1.1 on average, and the others, which were Ti's and those of the narrow-gap Bi₂O₂Se, were up to 0.8 below them."}, "notes": ["The hole leaves the supercell charged. The screening part includes a correction of +0.45 eV for its periodic images, with the electrons' permittivity of 4.7 to 4.9 that our DFT code gives in r²SCAN.", "Counted from the valence band's top, as the known error's measurements of such crystals are too, a shift tells as much of that top as of the atom's charge. Counted from the Fermi level, as most spectra are, the line would lie higher by up to that top's real distance from the conduction band. The top is r²SCAN's, whose error differs between kinds of state, so a small shift between two crystals with unlike tops may be the functional's.", "The sites of Li are numbered as the structure lists them, and a value without a site is the mean over its atoms.", "A positive shift is a higher binding energy than the reference's. The initial-state part is from the level's depth in the ground state, and the screening part is positive where the hole is screened less well than in the reference. Satellites, vibrations and surfaces are left out.", "The level's depth is from the crystal's own cell, and the screening part from two runs of the supercell with the same settings, with the hole and without. There the hole's atom is a species of its own, and the others may have softer PAW files.", "The reference was calculated at its measured structure.", "The remaining notes are on the crystal's structure and ground state.", "In a wide-gap oxide of Ti, V, Nb, Ta, Mo or W, the gap in r²SCAN is typically 0 to 15% below the measured edge of absorption, by our tests."], "values": {"binding_energy_from_the_valence_band_top_eV": 52.39, "binding_energy_shift_eV": -2.31, "initial_state_part_eV": -4.56, "screening_part_eV": 2.24, "binding_energy_from_the_valence_band_top_by_site_eV": {"Li1": 52.38, "Li2": 52.38, "Li3": 52.39, "Li4": 52.39}, "binding_energy_shift_by_site_eV": {"Li1": -2.32, "Li2": -2.32, "Li3": -2.31, "Li4": -2.31}, "initial_state_part_by_site_eV": {"Li1": -4.56, "Li2": -4.55, "Li3": -4.55, "Li4": -4.56}, "screening_part_by_site_eV": {"Li1": 2.24, "Li2": 2.24, "Li3": 2.24, "Li4": 2.25}, "counted_from": "the valence band's top", "reference_counted_from": "the Fermi level"}, "structure": {"cell": {"a": 10.274, "c": 13.874}, "sites": [["Li", "3a", 0, 0, 0], ["Li", "3a", 0, 0, 0.4978], ["Li", "9b", 0.0001, 0.4999, 0.4984], ["Li", "9b", 0.1666, 0.8326, 0.3323], ["Ta", "3a", 0, 0, 0.7836], ["Nb", "3a", 0, 0, 0.2802], ["Nb", "9b", 0.0021, 0.5017, 0.281], ["Nb", "9b", 0.1666, 0.8334, 0.1135], ["O", "9b", 0.0222, 0.1717, 0.2171], ["O", "9b", 0.022, 0.3508, 0.7168], ["O", "9b", 0.0225, 0.6721, 0.2174], ["O", "9b", 0.0237, 0.8515, 0.7173], ["O", "9b", 0.1494, 0.4777, 0.217], ["O", "9b", 0.1497, 0.6719, 0.7173], ["O", "9b", 0.1616, 0.0185, 0.8834], ["O", "9b", 0.1615, 0.1445, 0.3839]], "relaxed_in": "r²SCAN", "starting_structure": "an ordered model of a disordered alloy, made by putting other elements into a structure from the Materials Project or the Crystallography Open Database and relaxing it with the learned potential PET-OMat"}, "ground_state": {"method": "r²SCAN", "program": "our DFT code", "energy_above_hull_meV_per_atom": 0, "magnetic_order": "none"}, "run_times": {"this_property": ["Our DFT code, r²SCAN DFPT permittivity and Born charges with their ground state (40 atoms, 3×3×3 k-mesh, further k-points of its own for the field's response): 30 s on 16 vCPUs (AMD EPYC).", "pydefect, image-charge correction: 2 s on 4 vCPUs (Intel Xeon).", "Its runs, timed or not, include those on its reference."]}}